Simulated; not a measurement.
{"material": "amorphous Hf₇₆Al₂₄ oxide", "family": "amorphous high-κ oxides", "design": {"base": "Hf", "second": "Al", "second_percent": 24, "third": null, "third_percent": 0, "fourth": null, "fourth_percent": 0, "nitrogen": 0}, "nominal_atomic_percent": {"Al": 8.33, "Hf": 26.39, "O": 65.28}, "method": "One cell of this glass, which learned potentials quenched from the melt and DFT then relaxed. One cell's values scatter about the glass's. Springs kept the hot anions from pairing. So fast a quench leaves more disorder than a real glass has, and the composition may really crystallise or unmix. VASP then calculated the cells in r²SCAN+rVV10 at one k-point, without spin. A cell counts as relaxed if no force is over 0.15 eV/Å. A learned potential proposes how the ions follow a strain or a field, and directions in which it slides are pinned. That can leave one cell's modulus a fifth too high. The moduli are Voigt's averages, an upper bound. Neighbours are counted within 1.32 times the cation's usual distance to its three nearest anions, and their means are over the cations. The mean bond length averages each kind of bond's median. The formation energy is from the elements' crystals and molecules, whose runs had their own cutoff and k-meshes, with no correction. The electrons' responses are plain r²SCAN's. The spectrum is of independent electrons on a finer mesh, with the empty bands raised by HSE06's shift. Tauc's line is fitted where α is 30,000 to 200,000 per cm, and no gap is given where it ends well below the cells' lowest transitions. The index is at 633 nm, from ε∞ in a finite field, with that spectrum's dispersion.", "check_against_measurements": {"summary": "Against measurements on dense films and bulk glasses of oxides and oxynitrides, this method's mean error, and its root-mean-square error in a change, were: density 1% low and 5% (45 cases); Young's modulus 18% low and 21% (29 cases); index 1% high and 3% (34 cases); dielectric constant κ 3% low and 37% (76 cases); Tauc gap 13% low and 23% (31 cases, and 1 with no value). Over amorphous materials of all sorts, they were 1% high and 2% for 50 bond lengths, and 1% high and 13% for 53 coordination numbers. No formation energy or thermal conductivity was compared.", "properties": {"density": {"bar": "met", "least_change_taken_as_resolved": "12%"}, "Young's modulus": {"bar": "missed, with an error in a change of 21% (23% among films), against a bar of 11% and 64% for predicting no change", "least_change_taken_as_resolved": "26%"}, "refractive index": {"bar": "missed, with an error in a change of 4.1% among films, against a bar of 3.5% and 19% for predicting no change", "least_change_taken_as_resolved": "7%"}, "dielectric constant κ": {"bar": "missed, with an error in a change of 37% (45% among films), against a bar of 15% and 90% for predicting no change", "least_change_taken_as_resolved": "57%"}, "Tauc gap": {"bar": "missed, with an error in a change of 23%, against a bar of 9% and 39% for predicting no change", "least_change_taken_as_resolved": "26%"}, "mean bond length": {"bar": "missed, with an error in a change of 2.7% among films, against a bar of 2% and 22% for predicting no change", "least_change_taken_as_resolved": "4%"}, "mean coordination number": {"bar": "missed, with an error in a change of 13% (15% among films), against a bar of 10% and 69% for predicting no change", "least_change_taken_as_resolved": "17%"}}}, "atoms_in_the_cell": {"Al": 8, "Hf": 26, "O": 64}, "density_g_per_cm3": 8.145, "youngs_modulus_gpa": 142.122, "mean_coordination": 5.824, "mean_bond_length_angstrom": 2.039, "formation_energy_ev_per_atom": -3.606, "static_dielectric_constant": 14.312, "refractive_index": 1.998, "tauc_gap_ev": 5.385, "bulk_modulus_gpa": 140.49, "shear_modulus_gpa": 53.373, "electronic_dielectric_constant": 3.887, "hse06_gap_between_levels_at_gamma_ev": 4.718, "failures": [], "structure_from_the_learned_potential": {"cubic_cell_side_angstrom": 10.634, "positions_angstrom": {"Al": [[10.059, 8.893, 8.871], [6.577, 0.212, 3.59], [9.346, 3.995, 8.225], [9.117, 2.127, 4.359], [4.545, 6.122, 6.483], [0.844, 9.777, 3.699], [0.534, 5.65, 3.637], [4.066, 2.997, 6.299]], "Hf": [[3.006, 5.623, 1.573], [0.693, 1.697, 7.183], [7.25, 9.033, 0.648], [0.099, 8.027, 1.09], [3.271, 0.277, 5.031], [1.666, 4.774, 6.236], [3.313, 0.372, 8.522], [1.019, 0.566, 0.118], [1.591, 2.666, 3.123], [6.637, 5.401, 1.165], [3.346, 7.678, 4.199], [5.786, 9.387, 6.536], [5.56, 1.536, 0.417], [4.29, 4.095, 9.542], [9.937, 3.293, 1.087], [8.001, 6.921, 6.836], [1.065, 7.742, 6.626], [8.311, 0.737, 9.325], [0.857, 5.709, 9.741], [6.504, 2.134, 7.192], [4.926, 2.949, 3.423], [8.964, 10.24, 6.035], [3.584, 9.408, 1.43], [7.15, 5.074, 4.435], [5.251, 7.5, 9.368], [8.43, 8.014, 3.561]], "O": [[8.356, 3.62, 4.747], [7.255, 0.166, 7.086], [2.497, 4.57, 10.297], [1.317, 9.477, 1.99], [2.812, 6.81, 6.156], [3.74, 4.668, 5.738], [1.463, 1.278, 8.99], [9.862, 9.43, 4.292], [1.278, 2.161, 1.216], [1.752, 8.855, 4.957], [9.701, 1.614, 10.513], [3.551, 9.566, 3.494], [7.275, 0.41, 0.534], [4.442, 9.271, 8.147], [10.192, 4.203, 9.809], [0.052, 3.615, 7.166], [3.941, 7.424, 2.215], [10.118, 1.307, 5.603], [10.039, 2.31, 2.9], [6.868, 9.338, 2.745], [2.262, 6.13, 3.444], [0.973, 3.988, 4.486], [6.304, 5.718, 6.114], [4.537, 1.117, 6.904], [8.242, 9.339, 9.465], [5.75, 2.949, 5.317], [5.7, 4.7, 2.974], [6.505, 7.857, 7.829], [1.131, 8.765, 8.254], [0.382, 6.202, 5.399], [5.176, 8.972, 0.198], [4.419, 5.986, 8.299], [4.188, 0.638, 1.57], [3.288, 3.675, 2.395], [5.351, 10.561, 4.87], [5.124, 3.487, 7.776], [8.569, 5.482, 7.933], [6.363, 1.37, 9.116], [8.202, 4.217, 1.192], [4.899, 7.789, 5.501], [1.758, 6.89, 0.601], [10.301, 7.044, 2.887], [1.561, 0.734, 3.893], [1.204, 5.974, 7.874], [7.531, 8.786, 5.454], [7.964, 0.783, 4.51], [10.156, 7.23, 9.917], [9.843, 0.171, 7.907], [8.305, 2.585, 8.034], [2.41, 2.932, 7.002], [8.884, 8.543, 1.61], [5.671, 3.557, 0.34], [3.383, 2.228, 4.584], [9.559, 8.313, 7.099], [6.195, 1.695, 2.617], [7.33, 6.469, 2.744], [0.641, 4.618, 2.012], [6.903, 7.032, 10.534], [3.972, 1.961, 9.708], [2.707, 10.083, 10.331], [4.681, 5.828, 0.231], [10.498, 9.652, 10.469], [2.16, 0.267, 6.715], [8.517, 6.464, 4.94]]}}, "structure_relaxed_by_dft": {"cubic_cell_side_angstrom": 10.623, "positions_angstrom": {"Al": [[10.053, 8.88, 8.868], [6.565, 0.217, 3.586], [9.337, 3.988, 8.216], [9.103, 2.115, 4.357], [4.535, 6.113, 6.469], [0.852, 9.755, 3.705], [0.522, 5.645, 3.634], [4.068, 2.99, 6.281]], "Hf": [[2.991, 5.61, 1.573], [0.697, 1.699, 7.177], [7.245, 9.021, 0.652], [0.095, 8.018, 1.09], [3.267, 0.265, 5.03], [1.666, 4.777, 6.22], [3.296, 0.366, 8.514], [0.999, 0.581, 0.112], [1.587, 2.655, 3.124], [6.618, 5.398, 1.166], [3.363, 7.664, 4.18], [5.79, 9.384, 6.547], [5.556, 1.532, 0.408], [4.276, 4.081, 9.527], [9.928, 3.289, 1.082], [7.987, 6.912, 6.821], [1.068, 7.737, 6.623], [8.293, 0.727, 9.305], [0.856, 5.705, 9.724], [6.498, 2.132, 7.172], [4.916, 2.937, 3.412], [8.967, 10.219, 6.038], [3.578, 9.408, 1.43], [7.146, 5.07, 4.419], [5.234, 7.492, 9.36], [8.415, 8.008, 3.559]], "O": [[8.346, 3.608, 4.754], [7.266, 0.166, 7.096], [2.488, 4.562, 10.279], [1.328, 9.445, 2.001], [2.809, 6.782, 6.133], [3.748, 4.656, 5.707], [1.465, 1.296, 8.981], [9.868, 9.398, 4.307], [1.276, 2.166, 1.219], [1.783, 8.856, 4.966], [9.69, 1.612, 10.494], [3.558, 9.551, 3.484], [7.273, 0.409, 0.52], [4.438, 9.261, 8.146], [10.174, 4.204, 9.8], [0.061, 3.621, 7.162], [3.948, 7.408, 2.203], [10.105, 1.304, 5.6], [10.022, 2.307, 2.898], [6.844, 9.33, 2.742], [2.242, 6.137, 3.431], [0.969, 3.986, 4.476], [6.291, 5.734, 6.088], [4.531, 1.109, 6.897], [8.245, 9.319, 9.453], [5.743, 2.93, 5.301], [5.697, 4.69, 2.969], [6.501, 7.851, 7.835], [1.149, 8.761, 8.258], [0.377, 6.208, 5.388], [5.166, 8.98, 0.194], [4.412, 5.977, 8.283], [4.174, 0.657, 1.587], [3.279, 3.674, 2.396], [5.35, 10.557, 4.869], [5.121, 3.483, 7.76], [8.542, 5.465, 7.921], [6.345, 1.366, 9.095], [8.196, 4.223, 1.215], [4.885, 7.806, 5.52], [1.751, 6.878, 0.594], [10.263, 7.02, 2.872], [1.56, 0.726, 3.892], [1.2, 5.981, 7.856], [7.523, 8.769, 5.46], [7.957, 0.767, 4.51], [10.139, 7.224, 9.907], [9.85, 0.156, 7.902], [8.301, 2.574, 8.026], [2.418, 2.936, 6.989], [8.886, 8.582, 1.629], [5.677, 3.548, 0.332], [3.377, 2.215, 4.577], [9.558, 8.294, 7.095], [6.204, 1.697, 2.606], [7.298, 6.483, 2.739], [0.646, 4.613, 2.0], [6.886, 7.035, 10.531], [3.964, 1.961, 9.698], [2.703, 10.089, 10.325], [4.671, 5.81, 0.226], [10.492, 9.638, 10.464], [2.149, 0.272, 6.712], [8.511, 6.45, 4.928]]}}, "run_times": ["melt and quench on the learned potential PET-MAD-S 1.6 (with VASP's single points, to correct its pressure), 5 runs (98 atoms): 4,718 to 8,728 s each on 4 vCPUs (AMD EPYC, Intel Xeon).", "r²SCAN+rVV10 relaxation in VASP, 6 runs (98 atoms): 224 to 883 s each on 16 vCPUs (AMD EPYC, Intel Xeon).", "r²SCAN response to a field in VASP, 4 runs (98 atoms): 670 to 1,563 s each on 16 vCPUs (AMD EPYC, Intel Xeon).", "r²SCAN+rVV10 force constants in VASP, 4 runs (98 atoms): 545 to 788 s each on 16 vCPUs (AMD EPYC, Intel Xeon).", "r²SCAN+rVV10 elastic constants in VASP, 6 runs (98 atoms): 684 to 1,573 s each on 16 vCPUs (AMD EPYC, Intel Xeon).", "HSE06 levels in VASP, 4 runs (98 atoms): 147 to 276 s each on 16 vCPUs (AMD EPYC).", "r²SCAN optical spectrum in VASP, 4 runs (98 atoms): 454 to 995 s each on 16 vCPUs (AMD EPYC).", "melt and quench on the learned potential PET-MAD-S 1.6 (98 atoms): 4,711 s on 4 vCPUs (AMD EPYC)."]}